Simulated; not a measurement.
{"formula": "SrNb2V2O11", "space_group": "Cm", "property": "core-level shift in X-ray photoemission", "of": {"line": "V 2p", "reference": "vanadium, in space group 229"}, "method": {"name": "r²SCAN without spin–orbit coupling, with a core electron taken out of one atom in a supercell of 48 atoms, and the valence electrons relaxed (ΔSCF). Our own script subtracts the reference crystal's result", "program": "VASP 6.6.1, with our DFT code and pydefect 0.10.1 for a charged supercell's images", "known_error": "In our tests on 16 lines of oxides with a gap, 11 shifts were 0.4 to 1.5 eV above the measured ones, by 1.1 on average, and the others, which were Ti's and those of the narrow-gap Bi₂O₂Se, were up to 0.8 below them."}, "notes": ["The hole leaves the supercell charged. The screening part includes a correction of +0.51 eV for its periodic images, with the electrons' permittivity of 4.1 to 4.8 that our DFT code gives in r²SCAN.", "Counted from the valence band's top, as the known error's measurements of such crystals are too, a shift tells as much of that top as of the atom's charge. Counted from the Fermi level, as most spectra are, the line would lie higher by up to that top's real distance from the conduction band. The top is r²SCAN's, whose error differs between kinds of state, so a small shift between two crystals with unlike tops may be the functional's.", "The sites of V are numbered as the structure lists them, and a value without a site is the mean over its atoms.", "A positive shift is a higher binding energy than the reference's. The initial-state part is from the level's depth in the ground state, and the screening part is positive where the hole is screened less well than in the reference. Satellites, vibrations and surfaces are left out.", "The level's depth is from the crystal's own cell, and the screening part from two runs of the supercell with the same settings, with the hole and without. There the hole's atom is a species of its own, and the others may have softer PAW files.", "The reference was calculated at its measured structure.", "The remaining notes are on the crystal's structure and ground state.", "In our tests on thirteen oxides of pentavalent V, the gap in r²SCAN was from 13% narrower than the measured one to 30% wider, and more often wider."], "structure": {"cell": {"a": 9.526, "b": 5.552, "c": 9.504, "beta": 109.22}, "sites": [["Sr", "2a", 0, 0, 0], ["Nb", "2a", 0.0863, 0, 0.3896], ["Nb", "2a", 0.8271, 0, 0.6116], ["V", "2a", 0.3659, 0, 0.185], ["V", "2a", 0.5735, 0, 0.8157], ["O", "2a", 0.2326, 0, 0.2714], ["O", "2a", 0.2718, 0, 1.0063], ["O", "2a", 0.5986, 0, -0.0057], ["O", "2a", 0.7466, 0, 0.7896], ["O", "2a", 0.9269, 0, 0.4687], ["O", "4b", 0.192, 0.2505, 0.5164], ["O", "4b", 0.4745, 0.2593, 0.2262], ["O", "4b", 0.4743, 0.2592, 0.7445]], "relaxed_in": "r²SCAN", "starting_structure": "a calculated one from the Open Quantum Materials Database"}, "values": {"binding_energy_from_the_valence_band_top_eV": 514.26, "binding_energy_shift_eV": 2.16, "initial_state_part_eV": 0.17, "screening_part_eV": 1.99, "binding_energy_from_the_valence_band_top_by_site_eV": {"V1": 514.26, "V2": 514.25}, "binding_energy_shift_by_site_eV": {"V1": 2.16, "V2": 2.15}, "initial_state_part_by_site_eV": {"V1": 0.18, "V2": 0.15}, "screening_part_by_site_eV": {"V1": 1.99, "V2": 1.99}, "counted_from": "the valence band's top", "reference_counted_from": "the Fermi level"}, "ground_state": {"method": "r²SCAN", "program": "our DFT code", "energy_above_hull_meV_per_atom": 0, "magnetic_order": "none"}, "run_times": {"this_property": ["Our DFT code, r²SCAN DFPT permittivity and Born charges with their ground state (16 atoms, 81 k-points, further k-points of its own for the field's response): 20 s on 16 vCPUs (AMD EPYC).", "pydefect, image-charge correction: 1 s on 4 vCPUs (Intel Xeon).", "Its runs, timed or not, include those on its reference."]}}